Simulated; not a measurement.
{"formula": "Mo3Al8", "space_group": "C2/m", "property": "dilute substitutional solute", "of": {"solute": "Sn"}, "method": {"name": "r²SCAN supercell, relaxed in a fixed cell and corrected for its strain", "program": "dft", "known_error": "In pure non-magnetic metals, plain r²SCAN missed 22 measured heats of solution by 0.13 eV on average and up to 0.5, 32 changes of volume by 0.6 Å³ and up to 3.8, with transition metals' the worst, and 18 bindings with a vacancy by 0.07 eV and up to 0.2, and all three heats at saturation were 0.3 to 0.7 eV too high; no compound was checked."}, "notes": ["One atom of Sn took the place of one of Al or Mo in a supercell of 66 atoms that repeats every 9.9 Å, and the atoms were relaxed in the fixed cell. Each of six unlike sites was calculated.", "An element's sites are numbered in the order in which the structure lists them."], "caution": "Some of these results are doubtful; see the notes after them.", "values": {"replaces": "Al", "site": ["Al", "4i", 0.3681, 0, 0.5418], "heat_of_solution_from_its_element_eV": 0.58, "chemical_potential_of_the_replaced_atom_for_that_heat_from_its_element_eV": -0.44, "heat_of_solution_at_saturation_eV": 0.58, "change_of_volume_Å3_per_solute_atom": 6.4}, "structure": {"cell": {"a": 9.174, "b": 3.632, "c": 10.027, "beta": 100.9}, "sites": [["Mo", "2a", 0, 0, 0], ["Mo", "4i", 0.0947, 0, 0.6595], ["Al", "4i", 0.1865, 0, 0.2777], ["Al", "4i", 0.2723, 0, 0.9098], ["Al", "4i", 0.3681, 0, 0.5418], ["Al", "4i", 0.4604, 0, 0.1795]], "relaxed_in": "r²SCAN", "starting_structure": "a calculated one from the Materials Project"}, "ground_state": {"method": "r²SCAN", "program": "dft", "energy_above_hull_meV_per_atom": 0, "magnetic_order": "none"}, "notes_on_the_results": {"notes": ["Its heat of solution on Al3 is 0.58 eV, counted from grey Sn (space group Fd-3m). That is for the growth of the host that favours the solute most, with a chemical potential, counted from the element at 0 K, of −0.44 eV for Al, in equilibrium with solid Mo₃Al from the Materials Project. The heat would be 0.92 eV on Al1, 1.04 eV on Al2, 1.58 eV on Al4, 2.68 eV on Mo2 and 4.35 eV on Mo1, in the growth that favours each. So those differences needn't be site preferences. The Sn prefers the site of Al3 to that of Mo2 by 2.84 eV where the host is grown poorest in Al, and the site of Al3 to that of Mo2 by 1.81 eV where it is poorest in Mo. None of the compounds of Sn that were calculated would form first in that growth, so the heat at saturation is the same. The higher the heat at saturation, the less dissolves. r²SCAN puts grey tin about 0.1 eV too low beside the metal, which raises a heat that is counted from it.", "With the Sn on Al3, relaxing moves the nearest atoms: 7 Al by 0.08 Å outwards on average; 5 Mo by 0.02 Å outwards on average. The Sn ends 0.04 Å off the site, and as nearest neighbours has 7 Al at 2.74 to 3.01 Å and 5 Mo at 2.83 to 2.93 Å. By the cell's stress and the host's bulk modulus, each atom of Sn would swell the crystal by 6.4 Å³, or 43% of a mean atom's volume. For the fixed cell's strain, 0.01 eV has been taken off its energy there. This state has no moments, and no run started with one on the solute.", "On Al1 the Sn would change the volume by +7.1 Å³, and has 4 Mo at 2.75 to 2.96 Å and 8 Al at 2.76 to 2.96 Å. On Al2 it would change the volume by +7.2 Å³, and has 8 Al at 2.72 to 3.00 Å and 4 Mo at 2.76 to 2.83 Å. On Al4 it would change the volume by +8.3 Å³, and has 4 Mo at 2.61 to 2.68 Å and 8 Al at 2.80 to 2.99 Å.", "With the Sn on Mo2 or Mo1, a check fails. It seems to shift the Fermi level of so small a supercell, which can make its energy far too high. That bears only on a much dearer site's figure.", "No site between the atoms was calculated. Each cell was relaxed again after the Sn had been pushed 0.3 Å off its place, so that no symmetry could hold it. That gained no more than 0.02 eV. A lower form may still have been missed. Zero-point motion and the entropy of vibrations are left out.", "Only the neutral solute was calculated. The host's bands only touch or overlap slightly, so the real crystal may have a gap, and a charged solute may then cost less.", "The remaining notes are on the crystal's structure and ground state.", "The ground state's bands, in r²SCAN, touch or overlap only slightly, and that functional can close a real gap."]}, "run_times": {"this_property": ["Choice of a supercell: 2 s on 16 vCPUs (AMD EPYC).", "r²SCAN single point, 15 runs: from 21 s (11 atoms, 960 k-points) to 3.3 min (66 atoms, 160 k-points) on 16 vCPUs (AMD EPYC), summing to 21 min.", "r²SCAN relaxation in a fixed cell, 18 runs (66 atoms, 18 k-points): from 23 s (5 steps) to 53 s (7 steps) on 16 vCPUs (AMD EPYC), summing to 11 min.", "Together these used 8.6 vCPU-hours.", "Its runs, timed or not, include those on the perfect crystal, but not any shared ones behind its elements' energies and its competing phases."]}}